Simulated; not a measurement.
{"formula": "Rb2K3BaBr6", "space_group": "C2/m", "property": "optical response and colour of a metal", "method": {"name": "r²SCAN+rVV10", "program": "dft", "known_error": "In our tests on 21 metals, its reflectance near 633 nm missed the measured one by 4 percentage points in the median, but by 19 to 28 in copper, TiN and AuAl₂, and in an earlier test by 38 in VN."}, "notes": ["The spectrum is that of independent particles, without local fields or spin–orbit coupling. The free electrons' damping isn't calculated, but taken as 0.1 eV. The transitions between bands are smeared by 0.1 eV, and their lifetimes, which would smooth peaks and dips, are left out.", "A reflectance is a flat surface's at normal incidence, and the colour is that of its mirror reflection in daylight. They and ε are means over polarisations. The film is free-standing and has that mean ε, and the sunlight is AM1.5G. The sphere is far smaller than the wavelength, and a value for a range is a mean over photon energy. The dip is the lowest clear local minimum from 390 to 750 nm, and its place is only rough.", "The lowest plasmon is taken as the first energy at which ε₁ rises through zero with an ε₂ under 2, or under 5 if that zero is sharp. The strongest peak of energy loss can lie far higher."], "structure": {"cell": {"a": 20.646, "b": 4.523, "c": 9.844, "beta": 103.94}, "sites": [["Rb", "4i", 0.3333, 0, 0.1639], ["K", "2a", 0, 0, 0], ["K", "4i", 0.3318, 0, 0.6679], ["Ba", "2c", 0, 0, 0.5], ["Br", "4i", 0.1643, 0, 0.5727], ["Br", "4i", 0.1639, 0, 0.0923], ["Br", "4i", 0.4963, 0, 0.7553]], "relaxed_in": "r²SCAN+rVV10", "starting_structure": "a calculated one from the Alexandria database"}, "values": {"unscreened_plasma_energy_of_free_electrons_eV": 1.76, "least_unscreened_plasma_energy_over_polarisations_eV": 1.19, "polarisation_of_plasmon_and_onset": "in the direction in which the crystal conducts best", "lowest_plasmon_eV": 1.47, "interband_onset_eV": 5.87, "width_of_clear_window_above_plasmon_eV": 4.4, "reflectance_percent": {"450 nm": 4, "550 nm": 4, "633 nm": 4, "650 nm": 4}, "permittivity_at_633_nm": {"ε1": 1.9, "ε2": 0.59}, "dip_in_reflectance": {"wavelength_nm": 720, "reflectance_percent": 3}, "interband_ε2": {"0.5 eV": 1.0, "0.75 eV": 0.41, "1 eV": 0.29, "1.25 eV": 0.49, "1.5 eV": 1.0, "2 eV": 0.56, "3 eV": 0.13, "5 eV": 0.04}, "colour_CIELAB": {"L*": 22, "a*": 4, "b*": -3, "C*": 5}, "sunlight_absorbed_by_an_opaque_piece_percent": 84, "daylight_through_a_10_nm_film_percent": 95, "width_of_hyperbolic_range_eV": 0.49, "absorption_of_a_small_sphere_in_water_um2_per_um3": {"400 to 700 nm": 2.6, "700 to 1350 nm": 11}, "mean_interband_ε2_from_800_to_2500_nm": 0.53}, "ground_state": {"method": "r²SCAN+rVV10", "program": "dft", "energy_above_hull_meV_per_atom": 59, "magnetic_order": "none"}, "notes_on_the_results": {"notes": ["The free electrons' plasma energy is 1.76 eV (2.4 along b, 1.4 along c and 1.2 perpendicular to the bc plane). The plasmon is given for light polarised in the direction in which the crystal conducts best. With the transitions between bands, the lowest plasmon lies at 1.47 eV, where that polarisation's ε₁ rises through zero and ε₂, with the free electrons' part, is 0.31.", "Up to 8 eV, the mean ε₂ of the transitions between bands has local peaks of 1.1 at 1.5 eV and 4.1 at 7.5 eV. For light polarised in the direction in which the crystal conducts best, the ε₂ of the transitions between bands first reaches 1 at 5.87 eV. It stays under 1 from the plasmon up to 5.87 eV, which is a clear window of 4.40 eV.", "At 633 nm, depending on the polarisation, the reflectance runs from 0 to 7%, a contrast of 7 points.", "Between 0.5 and 5 eV, a small sphere of it in water absorbs with its most prominent peak at 0.97 eV, where its cross-section for each volume is 47 μm² per μm³ and ε is −3.5 + 0.76i for the polarisation that absorbs most. The sphere's plasmon needs ε₁ near −3.5 and a small ε₂.", "From 0.89 eV to 1.38 eV the crystal is hyperbolic: ε₁ is negative for one polarisation and positive for another, and in both larger in size than ε₂. The loss matters least at 1.14 eV, where ε is −1.8 + 0.49i along b and 2.1 + 0.55i at 25° from c. Its lower end is set by the positive ε₁, and just beyond it ε is 0.50 + 0.58i at 32° from a. Its upper end is set by the negative ε₁, and just beyond it ε is −0.29 + 0.33i along b.", "The remaining notes are on the crystal's structure and ground state.", "The ground state's Fermi level lies about 0.7 eV above a gap of about 4.7 eV, with 1 electron between them for every 12 atoms."]}, "run_times": {"this_property": ["r²SCAN+rVV10 single point with independent-particle optics (12 atoms, 160 k-points, 80-point k-mesh for the optics, 173 bands, k·p interpolation between the k-points): 2.0 min on 16 vCPUs (Intel Xeon)."]}}